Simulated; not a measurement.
{"title": "A matched pair for the selective deposition of Mo: MoF₆, with EtOH as the inhibitor, on Mo(110) and on Al₂O₃", "precursor": "MoF₆ [molybdenum hexafluoride]", "inhibitor": "EtOH [ethanol]", "co-reactant": "H₂ [hydrogen]", "series": ["Selective deposition: MoF₆ [molybdenum hexafluoride], after each inhibitor, on two surfaces. The first is bare Mo(110), and the second is amorphous Al₂O₃ with 7.2 OH per nm²"], "method": "Plane-wave PAW DFT, on periodic slabs. Learned potentials quenched any glass and proposed the poses and paths, and r²SCAN+rVV10 refined the lowest, so it gives the structures, bond lengths and charges. The other functionals' energies are single points on those structures, with hybrids only where the slab has a gap. A lower pose or path may exist, and only a few sorts of first reaction were searched. On a layer those were up to three sorts at what is left of the surface, and one attack on the inhibitor.", "known_errors": "Such calculations failed our test of whether they predict a measured selectivity. A kinetic rule, which we fixed beforehand, turned their energies into a call of growth on one surface, on the other, or with no selectivity. It was right for 22 of 50 published cases (44%), where always saying “no selectivity” is right for 25. Of the 25 selective cases it got 6 and had 3 backwards, and it called 9 of the other 25 selective. Where all the functionals agreed it was right for 19 of 38. On 24 further cases it got 11, as does that same guess. This tests the slabs, the energies and that rule together, and says nothing of any one energy's accuracy. The simpler comparisons of rates that are given here weren't tested themselves, and neither they nor the methods' agreement should be read as a forecast of whether or where a film grows. Each surface is one small, ideal patch, which is taken to stay as it is. A rate is that of the most reactive site that was found, however scarce, so a face with few such sites can seem as reactive as one with many. Steps, grain boundaries, dirt, later reactions, the precursor's decomposition in the gas and the growth of nuclei are left out, so a ratio of first steps' rates isn't a film's selectivity. This method's transition states missed our check against measurements: r²SCAN+rVV10 put 18 of 19, mostly of small molecules on silicon and metals, lower against the gas than experiments do, and was off by 0.38 eV on average (76% of their mean size, or 3.7 decades in a rate at 250 °C), and rev-vdW-DF2 by 0.30 eV (59%). A second check judged r²SCAN+rVV10's mean errors by pass marks that we fixed beforehand. Its measurements are mostly of small molecules, and its desorptions mostly of weakly bound ones, near 200 K. The 55 free-energy barriers to desorption from metals were 22% off, mostly too high, which passes, but is no better than guessing one value for all (rev-vdW-DF2 was 30% off, mostly too low, and misses). Without Au and Ag r²SCAN+rVV10's error is 32%, which would miss. The 31 on bare oxides and graphite were 18% off, which passes (rev-vdW-DF2 was 29% off, and misses). The 20 prefactors of desorption were 1.5 decades off, mostly too high, which only just passes, but is no better than guessing one value for all. The 16 free-energy barriers to a first reaction on metals were 26% off, mostly too low, which misses (rev-vdW-DF2 was 26% off, mostly too low, and misses). The 14 free-energy barriers to a layer's decomposition on metals were 51% off, mostly too high, which misses, and is no better than guessing one value for all (rev-vdW-DF2 was 50% off, and misses). The worst was four times too high, in a perfect layer that left its fragments no free site, and 3 more layers gave no value. The 10 chances that a precursor reacts at a collision were 4.2 decades off, too high in 8, which misses, and is no better than guessing one value for all (rev-vdW-DF2 was 4.0 decades off, too high in 8, and misses). About half of those references are our estimates from the dose that saturates a face, whereas the calculation is for its best site. The 12 chances that H₂ or CH₄ reacts at a collision with a metal were 1.6 decades off, too high in 12, which passes (rev-vdW-DF2 was 1.0 decades off, too high in 10, and passes). The 43 full layers' densities were 27% off, which misses. On metals the outcome was right for 42 of 43 molecules that react on heating, and 18 of 27 that leave whole, which misses. Another 5 of its slowest cases hadn't ended. No rate was checked for a precursor of Mo, Ru or Hf, on a native oxide, or for any precursor on a layer. The Al₂O₃ slab isn't in its lowest form. The values here count from the slab as it was prepared, unless they say otherwise.", "definitions": "Energies are electronic ones, in eV, with no zero-point term. A binding energy, a top and a reaction energy count from the surface and the molecule apart, and are negative where they lie lower. A reaction's top is its highest saddle, or what stands in for one, and its products may lie higher still. Its barrier is that top above the whole molecule's bound state, as it's given. No barrier was searched between that state and the gas or a path's start, so the desorption barrier is taken as the binding's size. A reaction's values are those of the site where its path was followed, and its product may lie lower at another. A table of the fastest reaction's rates takes each method's own fastest at each temperature. But on a layer each reaction's way in from the gas was followed too, and gives the top where it's the harder step. A layer's loss counts from the intact layer, with any co-reactant apart. It's that of one of the better-held molecules, so a weaker one may go sooner, and the last ones later. A method that has no value for it is given r²SCAN+rVV10's in the fates. Those and the uptakes are a freshly dosed layer's, before any co-reactant. A star marks what is bound to the surface, and ·H a molecule or ligand that has taken up a hydrogen.", "rates": {"about": "Rates are by transition-state theory, from each named method's energies on r²SCAN+rVV10's structures, with a value for each temperature. The spread is the range of the methods' logarithms. rev-vdW-DF2 and optB88-vdW are close kin, so their agreement shows little. Gases are ideal, with their translation, rigid rotation, symmetry number and spin. Calculated vibrations are r²SCAN+rVV10's harmonic ones, of the whole molecule and of the surface's light atoms that it engages. A small imaginary one counts as real, and any under 50 cm⁻¹ is raised to that. Vibrations from the clean face are r²SCAN+rVV10's harmonic ones for the same sort of state without the inhibitor, so they leave out any entropy that crowding takes. Estimated vibrations come from a rule of ours, which turns a gas's rigid motions into soft vibrations and is fitted to calculated ones, so their prefactors are only typical ones. On 919 calculated states, most of them outside that fit, it misses the free energy's thermal part by 12% on average (about 13-fold in a rate at 280 °C), and by far more with bulky ligands, so it's shifted to match a like calculated state where there is one. Every site is taken to cover 0.2 nm², to match the calculated one, to ignore its neighbours and to trap each molecule that strikes it while it's empty. Desorption follows from that by detailed balance. “At once” marks a constant over kT/h, about 10¹³ s⁻¹, where this theory fails and no spread is given. A reaction's rate is how fast an unreacted site is converted for good, if that were its only reaction. A product can fall back until its by-product leaves, or until a further step uses it up, which is assumed to take a second. Only the time that a site spends unreacted is counted, so a rate can exceed that step's. A reaction with no barrier, whose product lies below the bound molecule, is taken straight from the gas, with no wait as that molecule, so its rate is an upper limit. A layer's group that leaves as a molecule counts as lost only once it's in the gas. An H atom that splits off an arriving molecule on a metal is assumed not to return. The rate includes the wait for a molecule, so it can't exceed the collisions, and methods that all reach that limit may still differ on the barrier. Tunnelling, other conformers and a weakly bound molecule's free gliding are left out, so the spread isn't the whole error. These are single steps on an ideal face, and not rates of growth.", "celsius": [250, 400, 550], "pressures_Pa": {"inhibitor": 100, "co-reactant": 100}}, "surfaces": {"Mo(110)": {"is": "bare Mo(110)", "work_function_eV": {"r²SCAN+rVV10": 4.74}}, "Al₂O₃": {"is": "amorphous Al₂O₃ with 7.2 OH per nm²", "note": "This is one patch of 1.1 nm² of one glass, whose sites differ from each other and from other patches'.", "slab's_band_edges_from_the_vacuum_eV": {"r²SCAN+rVV10": {"highest_filled": -6.72, "lowest_empty": -2.14}, "HSE06-D3(BJ)": {"highest_filled": -7.6, "lowest_empty": -1.92}}}}, "precursor_on_the_clean_surfaces": {"Mo(110)": {"cell": "1.12 nm², 64 atoms before the gas, 3×3 k-points and 570 eV", "whole_molecule": {"held_by": "4 bonds between its F and the face's Mo and 2 bonds between its Mo and the face's Mo", "shortest_distances_Å": {"its F to the face's Mo": 2.07, "its Mo to the face's Mo": 3.21}, "its_most_stretched_bond": "Mo–F, by 13%", "bader_charge_of_the_bound_molecule_e": -1.64, "binding_energy_eV": {"r²SCAN+rVV10": -3.39, "rev-vdW-DF2": -2.59, "optB88-vdW": -2.79, "spread": "0.80 eV (24%)"}, "vibrations": "calculated", "desorption": {"log10_prefactor_per_second_at_400_C": 15.7, "log10_rate_constant_per_second": {"r²SCAN+rVV10": [-15.9, -8.8, -4.3], "rev-vdW-DF2": [-8.1, -2.8, 0.6], "optB88-vdW": [-4.3, -0.7]}}}, "fastest_reaction_by_r²SCAN+rVV10_at_400_C": {"equation": "MoF₆ → MoF₄* + F* + F*", "doubts": ["Some of these results are doubtful; see the notes after them."], "sort": "a reaction in which its Mo–F bond parts", "bader_charge_of_the_gas's_atoms_at_its_end_e": -3.02, "reaction_energy_eV": {"r²SCAN+rVV10": -6.16, "rev-vdW-DF2": -5.26, "optB88-vdW": -5.4, "spread": "0.90 eV (15%)"}, "vibrations": "calculated", "notes_on_the_results": {"doubts": ["No barrier was found on the path to its product, so its rate is an upper limit.", "Its reaction energy is that of a lower form of the product, to which no way was calculated."]}}, "other_reactions": [{"equation": "MoF₆ → MoF₄* + F* + F*, in which further bonds part too", "doubts": ["Some of these results are doubtful; see the notes after them."], "r²SCAN+rVV10": {"reaction_energy_eV": -6.08}, "notes_on_the_results": {"doubts": ["Bonds other than its own changed too, and the energies include that.", "Its reaction energy is that of a lower form of the product, to which no way was calculated."]}}]}}, "inhibitor_on_the_clean_surfaces": {"Mo(110)": {"cell": "1.12 nm², 64 atoms before the gas, 3×3 k-points and 540 eV", "whole_molecule": {"held_by": "2 bonds between its O and the face's Mo", "shortest_distances_Å": {"its O to the face's Mo": 2.36}, "its_most_stretched_bond": "C–O, by 3%", "bader_charge_of_the_bound_molecule_e": -0.04, "binding_energy_eV": {"r²SCAN+rVV10": -1.08, "rev-vdW-DF2": -0.92, "optB88-vdW": -0.96, "spread": "0.16 eV (15%)"}, "vibrations": "calculated", "desorption": {"log10_prefactor_per_second_at_400_C": 16.4, "log10_rate_constant_per_second": {"r²SCAN+rVV10": [7.1, 9.2, 10.5], "rev-vdW-DF2": [8.7, 10.4, 11.5], "optB88-vdW": [10.2, 11.3]}}}, "fastest_reaction_by_r²SCAN+rVV10_at_400_C": {"equation": "EtOH → OEt* + H*, by O–H scission", "sort": "scission of its O–H bond", "lengths_at_its_top_Å": {"O–H, parting": 1.18}, "bader_charge_of_the_gas's_atoms_at_its_end_e": -1.13, "reaction_energy_eV": {"r²SCAN+rVV10": -2.75, "rev-vdW-DF2": -2.48, "optB88-vdW": -2.53, "spread": "0.27 eV (10%)"}, "vibrations": "calculated", "log10_prefactor_per_second_at_400_C": 13.1}, "other_reactions": [{"equation": "EtOH → C₂H₅O* + H*, by C–H scission", "r²SCAN+rVV10": {"reaction_energy_eV": -1.66}}]}, "Al₂O₃": {"cell": "1.11 nm², 111 atoms before the gas, 1×1 k-points and 540 eV", "whole_molecule": {"held_by": "1 bond between its O and the face's Al", "shortest_distances_Å": {"its O to the face's Al": 1.98}, "bader_charge_of_the_bound_molecule_e": 0.0, "binding_energy_eV": {"r²SCAN+rVV10": -1.18, "rev-vdW-DF2": -1.04, "optB88-vdW": -1.17, "HSE06-D3(BJ)": -1.09, "ωB97M-V": -1.19, "spread": "0.15 eV (13%)"}, "vibrations": "calculated", "desorption": {"log10_prefactor_per_second_at_400_C": 17.0, "log10_rate_constant_per_second": {"r²SCAN+rVV10": [7.1, 9.3, 10.7], "rev-vdW-DF2": [8.5, 10.4, 11.6], "optB88-vdW": [7.2, 9.4, 10.7], "HSE06-D3(BJ)": [7.9, 11.2], "ωB97M-V": [6.9, 9.2, 10.6]}}}, "fastest_reaction_by_r²SCAN+rVV10_at_400_C": {"equation": "OH* + EtOH → OEt* + H₂O", "sort": "condensation of its O–H with the face's O–H group", "lengths_at_its_top_Å": {"O–H, parting": 1.15, "H–O, forming": 1.29, "Al–O, forming": 1.87}, "desorption_barrier_of_the_by_product_eV": {"r²SCAN+rVV10": 0.51, "rev-vdW-DF2": 0.41, "optB88-vdW": 0.46, "HSE06-D3(BJ)": 0.42, "ωB97M-V": 0.49, "spread": "0.10 eV (20%)"}, "vibrations": "calculated", "log10_prefactor_per_second_at_400_C": 12.7}, "other_reactions": [{"equation": "EtOH → OEt* + H*, by O–H scission", "doubts": ["Some of these results are doubtful; see the notes after them."], "r²SCAN+rVV10": {"reaction_energy_eV": -0.61}, "notes_on_the_results": {"doubts": ["At 400 °C its product mostly falls back.", "Its product is only a shoulder just past the saddle, and no settled form of it was found."]}}]}}, "inhibitor_layers": {"Mo(110)": {"form": "a layer of C₂H₅O from EtOH, held by O–Mo bonds (EtOH → C₂H₅O* + ½ H₂)", "molecules_in_the_cell": 9, "molecules_per_nm2": 5.9, "height_Å": 4.6, "bonds_to_the_face": {"O–Mo": {"mean_Å": 2.21}}, "share_of_the_face_hidden_from_above": 0.95, "widest_opening_from_above_Å": 1.1, "energy_of_adding_the_first_eV": {"r²SCAN+rVV10": -2.02, "rev-vdW-DF2": -1.87, "optB88-vdW": -1.95, "spread": "0.15 eV (7%)"}, "loss_by_heat": {"equation": "C₂H₅O* → C₂H₅* + O*", "doubts": ["Some of these results are doubtful; see the notes after them."], "reaction_energy_eV": {"r²SCAN+rVV10": -0.83, "rev-vdW-DF2": -0.69, "optB88-vdW": -0.66, "spread": "0.17 eV (20%)"}, "vibrations": "calculated and estimated", "log10_rate_of_crossing_its_top_per_molecule_per_second": {"r²SCAN+rVV10": [4.6, 6.6, 7.9], "rev-vdW-DF2": [5.2, 7.1, 8.3], "optB88-vdW": [5.3, 7.2, 8.3], "spread": [0.7, 0.6, 0.4]}, "notes_on_the_results": {"doubts": ["In C₂H₅O* → C₂H₅* + O* nothing was followed to the gas. Its products were reached by no joined path, and may still lie far above their lowest places. So the molecule may decompose nearly as fast as it crosses that top.", "Its reaction energy is that of a lower form of the product, to which no way was calculated.", "The layer is crowded, in that its weakest molecule gains 1.0 eV less than a lone one in r²SCAN+rVV10. Any one molecule's loss can relieve that, so a fast loss may only thin the layer."]}}}, "Al₂O₃": {"form": "a layer of C₂H₅O from EtOH, held by O–Al bonds, in place of some of the face's OH (EtOH + OH* → C₂H₅O* + H₂O)", "molecules_in_the_cell": 6, "molecules_per_nm2": 5.4, "bonds_to_the_face": {"O–Al": {"for_each_molecule": 1.5, "mean_Å": 1.82}}, "hydrogen_bonds": {"the face's O–H to its O": {"for_each_molecule": 0.3, "mean_Å": 2.09}}, "share_of_the_face_hidden_from_above": 0.85, "widest_opening_from_above_Å": 1.3, "widest_opening_with_one_missing_Å": 3.6, "face's_protons_left_in_the_cell": {"O–H": 2}, "energy_of_adding_the_first_eV": {"r²SCAN+rVV10": -0.21, "rev-vdW-DF2": -0.22, "optB88-vdW": -0.29, "HSE06-D3(BJ)": -0.25, "ωB97M-V": -0.25, "spread": "0.08 eV (38%)"}, "loss_by_heat": {"equation": "C₂H₅O* + H* → EtOH", "doubts": ["Some of these results are doubtful; see the notes after them."], "reaction_energy_with_the_by_product_in_the_gas_eV": {"r²SCAN+rVV10": 0.92, "rev-vdW-DF2": 0.75, "optB88-vdW": 0.88, "HSE06-D3(BJ)": 0.94, "ωB97M-V": 0.9, "spread": "0.19 eV (21%)"}, "vibrations": "calculated", "log10_rate_per_molecule_per_second": {"r²SCAN+rVV10": [9.1, 10.7, 11.3], "rev-vdW-DF2": [10.6, 11.5, 11.8], "optB88-vdW": [9.3, 10.9, 11.5], "HSE06-D3(BJ)": [9.0, 10.5, 11.2], "ωB97M-V": [9.1, 10.4, 11.0], "spread": [1.6, 1.1, 0.8]}, "notes_on_the_results": {"doubts": ["The step C₂H₅O* + H* → EtOH uses up a cell's 2 remaining acidic H, so by itself it can take at most 2 of its 6 molecules, and only thins the layer.", "The layer is crowded, in that its weakest molecule gains 0.3 eV less than a lone one in r²SCAN+rVV10. Any one molecule's loss can relieve that, so a fast loss may only thin the layer."]}}, "loss_by_H₂": {"equation": "C₂H₅O* + H₂ → EtOH + H*", "doubts": ["Some of these results are doubtful; see the notes after them."], "reaction_energy_with_the_by_product_in_the_gas_eV": {"r²SCAN+rVV10": 2.09, "rev-vdW-DF2": 1.94, "optB88-vdW": 2.14, "HSE06-D3(BJ)": 1.91, "ωB97M-V": 2.12, "spread": "0.23 eV (11%)"}, "vibrations": "calculated", "log10_rate_per_molecule_per_second": {"r²SCAN+rVV10": [-12.0, -7.7, -5.5], "rev-vdW-DF2": [-10.7, -7.3, -5.3], "optB88-vdW": [-12.4, -8.0], "HSE06-D3(BJ)": [-10.9, -7.7, -5.6], "ωB97M-V": [-12.5, -8.8, -6.6]}, "notes_on_the_results": {"doubts": ["The layer is crowded, in that its weakest molecule gains 0.3 eV less than a lone one in r²SCAN+rVV10. Any one molecule's loss can relieve that, so a fast loss may only thin the layer."]}}}}, "precursor_on_a_full_layer": {"Mo(110)": {"note": "These take the layer as given, though r²SCAN+rVV10 doesn't show it to stay at 250 or 400 or 550 °C.", "cell": "1.54 nm², with 160 atoms in the slab and its layer, 2×2 k-points and a cutoff of 570 eV", "doubts": ["Some of these results are doubtful; see the notes after them."], "not_searched": ["No further reaction was searched, since in the learned potential the precursor reacts freely with the face itself."], "whole_molecule": {"held_by": "the charge that it has traded with the surface, with no bond or hydrogen bond, going by distances", "shortest_distances_Å": {"its F to an inhibitor's H": 2.25}, "height_of_its_Mo_above_the_undisturbed_layer's_highest_heavy_atom_Å": 2.0, "bader_charge_of_the_bound_molecule_e": -0.98, "binding_energy_eV": {"r²SCAN+rVV10": -2.45, "rev-vdW-DF2": -1.98, "optB88-vdW": -2.25, "spread": "0.47 eV (19%)"}, "vibrations": "estimated", "desorption": {"log10_prefactor_per_second_at_400_C": 15.3, "log10_rate_constant_per_second": {"r²SCAN+rVV10": [-6.9, -1.9, 1.2], "rev-vdW-DF2": [-2.4, 1.6, 4.1], "optB88-vdW": [-4.9, -0.4, 2.4], "spread": [4.5, 3.5]}}}, "fastest_reaction_by_r²SCAN+rVV10_at_400_C": {"equation": "MoF₆ → its products* (Mo–F parted)", "doubts": ["Some of these results are doubtful; see the notes after them."], "sort": "a reaction in which its Mo–F bond parts", "reaction_energy_eV": {"r²SCAN+rVV10": -4.24, "rev-vdW-DF2": -3.0, "optB88-vdW": -3.21, "spread": "1.24 eV (29%)"}, "vibrations": "from the clean face and estimated", "notes_on_the_results": {"doubts": ["No barrier was found on the path to its product, so its rate is an upper limit.", "That nothing hinders its way from the gas is the learned potential's finding alone.", "The search moved inhibitors by up to 2.7 Å across the face, and the energies include that. No barrier to those moves was calculated, so the layer may block more than this shows."]}}, "notes_on_the_results": {"doubts": ["The bound precursor is partly or wholly an ion, with no bond to the face or the layer. Such ions repel, so this binding holds only for about one to a cell, and doesn't show that they would fill the sites. No hybrid checked that transfer of charge, which semilocal functionals tend to overstate."]}}, "Al₂O₃": {"note": "These take the layer as given, though r²SCAN+rVV10 doesn't show it to stay at 250 or 400 or 550 °C.", "cell": "1.11 nm², with 147 atoms in the slab and its layer, 1×1 k-points and a cutoff of 570 eV", "whole_molecule": {"held_by": "bonding of its Mo to an inhibitor's O and hydrogen bonding of its F to the face's H", "shortest_distances_Å": {"its F to the face's H": 1.66, "its Mo to an inhibitor's O": 2.11}, "height_of_its_Mo_above_the_undisturbed_layer's_highest_heavy_atom_Å": -1.6, "bader_charge_of_the_bound_molecule_e": -0.35, "binding_energy_eV": {"r²SCAN+rVV10": -0.75, "rev-vdW-DF2": -0.33, "optB88-vdW": -0.62, "HSE06-D3(BJ)": -0.45, "spread": "0.42 eV (56%)"}, "vibrations": "estimated", "desorption": {"log10_rate_constant_per_second": {"r²SCAN+rVV10": [11.6, "at once", "at once"], "rev-vdW-DF2": ["at once", "at once", "at once"], "optB88-vdW": [13.0, "at once", "at once"], "HSE06-D3(BJ)": ["at once", "at once", "at once"]}}}, "other_reactions": [{"equation": "MoF₆ → MoF₅* + F*", "doubts": ["Some of these results are doubtful; see the notes after them."], "r²SCAN+rVV10": {"reaction_energy_eV": -0.21}, "notes_on_the_results": {"doubts": ["At 400 °C its product mostly falls back.", "Other bonds changed too, or an inhibitor was pushed up, and the energies include that."]}}]}}, "precursor_on_a_layer_with_one_molecule_missing": {"Mo(110)": {"note": "These take the layer as given, though r²SCAN+rVV10 doesn't show it to stay at 250 or 400 or 550 °C.", "cell": "1.54 nm², with 152 atoms in the slab and its layer, 2×2 k-points and a cutoff of 570 eV", "doubts": ["Some of these results are doubtful; see the notes after them."], "not_searched": ["No further reaction was searched, since in the learned potential the precursor reacts freely with the face itself."], "whole_molecule": {"held_by": "bonding of its F to the face's Mo", "shortest_distances_Å": {"its F to the face's Mo": 2.13}, "height_of_its_Mo_above_the_undisturbed_layer's_highest_heavy_atom_Å": -0.4, "bader_charge_of_the_bound_molecule_e": -1.94, "binding_energy_eV": {"r²SCAN+rVV10": -4.14, "rev-vdW-DF2": -2.99, "optB88-vdW": -3.42, "spread": "1.15 eV (28%)"}, "vibrations": "estimated", "desorption": {"log10_prefactor_per_second_at_400_C": 16.2, "log10_rate_constant_per_second": {"r²SCAN+rVV10": [-22.7, -14.0, -8.5], "rev-vdW-DF2": [-11.6, -5.4, -1.4], "optB88-vdW": [-15.8, -8.6, -4.1], "spread": [11.1, 8.6, 7.1]}}}, "fastest_reaction_by_r²SCAN+rVV10_at_400_C": {"equation": "MoF₆ → its products* (Mo–F parted)", "doubts": ["Some of these results are doubtful; see the notes after them."], "sort": "the reaction of a pose as DFT relaxed it", "vibrations": "estimated", "notes_on_the_results": {"doubts": ["No barrier was found on the path to its product, so its rate is an upper limit.", "That nothing hinders its way from the gas is the learned potential's finding alone.", "The search met a form of the layer that lies 0.16 eV below the one that it was given, and its energies count from that."]}}, "other_reactions": [{"equation": "MoF₆ → MoF₄* + F* + F*", "doubts": ["Some of these results are doubtful; see the notes after them."], "notes_on_the_results": {"doubts": ["At 400 °C its product mostly falls back.", "The search met a form of the layer that lies 0.16 eV below the one that it was given, and its energies count from that.", "The search moved inhibitors by up to 1.6 Å across the face, and the energies include that. No barrier to those moves was calculated, so the layer may block more than this shows."]}}], "notes_on_the_results": {"doubts": ["The search met a form of the layer that lies 0.16 eV below the one that it was given, and its energies count from that.", "The search moved inhibitors by up to 1.7 Å across the face, and the energies include that. No barrier to those moves was calculated, so the layer may block more than this shows."]}}, "Al₂O₃": {"note": "These take the layer as given, though r²SCAN+rVV10 doesn't show it to stay at 250 or 400 or 550 °C.", "cell": "1.11 nm², with 141 atoms in the slab and its layer, 1×1 k-points and a cutoff of 570 eV", "doubts": ["Some of these results are doubtful; see the notes after them."], "whole_molecule": {"held_by": "bonding of its F to the face's Al", "shortest_distances_Å": {"its F to the face's Al": 1.99}, "height_of_its_Mo_above_the_undisturbed_layer's_highest_heavy_atom_Å": -0.1, "bader_charge_of_the_bound_molecule_e": -0.49, "binding_energy_eV": {"r²SCAN+rVV10": -0.86, "rev-vdW-DF2": -0.71, "optB88-vdW": -0.97, "HSE06-D3(BJ)": -0.6, "spread": "0.37 eV (43%)"}, "vibrations": "estimated", "desorption": {"log10_prefactor_per_second_at_400_C": 18.5, "log10_rate_constant_per_second": {"r²SCAN+rVV10": [10.6, 12.4, "at once"], "rev-vdW-DF2": [12.1, "at once", "at once"], "optB88-vdW": [9.6, 11.6, 12.8], "HSE06-D3(BJ)": ["at once", "at once", "at once"]}}}, "other_reactions": [{"equation": "MoF₆ → MoF₅* + F*, where the product has changes beyond this equation (1 more F parted from the Mo)", "doubts": ["Some of these results are doubtful; see the notes after them."], "notes_on_the_results": {"doubts": ["At 400 °C its product mostly falls back.", "The search moved inhibitors by up to 2.3 Å across the face, and the energies include that. No barrier to those moves was calculated, so the layer may block more than this shows.", "Other bonds changed too, or an inhibitor was pushed up, and the energies include that."]}}, {"equation": "O–H* + MoF₆ → O–MoF₅* + HF", "r²SCAN+rVV10": {"reaction_energy_with_the_by_product_in_the_gas_eV": -0.5}}], "notes_on_the_results": {"doubts": ["D3's coefficients for Mo switch near these structures, by a step of about 0.09 eV for each such atom, so HSE06-D3(BJ)'s values are less sure."]}}}, "comparison": {"about": "These are calculated steps on ideal slabs, and no forecast of whether or where a film grows, even where the methods agree. A rule that we built on such steps called 22 of 50 published cases of selective deposition rightly (44%), where always saying “no selectivity” gets 25. What follows comes from the same states as the rates above. The precursor's uptake is how often an empty site gains it for at least a second. Where the bound molecule stays that long, every collision is assumed to count, less any that a calculated saddle before that state turns back. Otherwise it's the collisions times the chance of its likeliest reaction that leaves its central atom there. It has a range where a product can fall back or carry that atom off, or where the whole molecule, if it ignored its neighbours, would fill most sites but leaves within a second, as the further step that uses that state up takes a second or no time. Where r²SCAN+rVV10 has a by-product leave within that second, its calculated exit is the further step, and gives no range. By our own criterion the inhibitor stays where a lone molecule takes the layer's form within 100 s at 100 Pa, and then can't return to the gas within a second. A form that loses an H to a metal, or an acidic one to a bare metallic nitride's N or a metal's adsorbed O (whose hop to the metal is assumed), stays instead unless it's over 0.2 eV uphill in free energy, with that H adsorbed or gone as H₂ at 0.1 Pa, and always where we lack the H's energy. The layer is then taken to be complete, unless heat removes one of its molecules, or takes one over the top of a scission on a metal (other than a β hydrogen's), within a second, which may only thin it, and the precursor then has no rate. Nor has it where a form that wouldn't last crosses such a top, or loses one of two fragments other than H, sooner than it returns to the gas. Otherwise, where no form stays the surface is taken to be clean, though a few molecules may still break there, and where only another form does, whose layer wasn't calculated, the precursor has no rate. A layer is full by our own cut-off on what a further molecule gains, and a missing molecule's site is as it was before the inhibitor came. Further bonds, cross-links and reactions of a molecule's leftover ligands are left out, and only a few sorts of loss were searched. A form that has given off a by-product is assumed not to return, though on a hydroxylated oxide it might, by taking a neighbouring OH's proton.", "the_inhibitor's_fate": {"Mo(110)": {"r²SCAN+rVV10": ["thins or decomposes", "thins or decomposes", "thins or decomposes"], "rev-vdW-DF2": ["thins or decomposes", "thins or decomposes", "thins or decomposes"], "optB88-vdW": ["thins or decomposes", "thins or decomposes", "thins or decomposes"]}, "Al₂O₃": {"r²SCAN+rVV10": ["is thinned by heat", "is thinned by heat", "is thinned by heat"], "rev-vdW-DF2": ["is thinned by heat", "is thinned by heat", "is thinned by heat"], "optB88-vdW": ["is thinned by heat", "is thinned by heat", "is thinned by heat"], "HSE06-D3(BJ)": ["is thinned by heat", "is thinned by heat", "is thinned by heat"], "ωB97M-V": ["is thinned by heat", "is thinned by heat", "is thinned by heat"]}}, "log10_of_the_precursor's_uptake_on_Mo(110)_over_that_on_Al₂O₃": {"without the inhibitor": {"r²SCAN+rVV10": [0.0, 0.0, 0.3], "rev-vdW-DF2": [1.1, 2.0, 2.7], "optB88-vdW": [0.1, 0.7, 1.5], "spread": [1.1, 2.0, 2.4]}}, "at_400_C": {"the inhibitor": "By r²SCAN+rVV10, on Mo(110) the inhibitor thins or decomposes, and on Al₂O₃ it is thinned by heat. On Mo(110) heat breaks up a better-held molecule of the layer in very roughly 10^-7 s (C₂H₅O* → C₂H₅* + O*, -0.8 eV), though its fragments may rejoin. What that leaves can differ from the calculated gap. On Al₂O₃ heat removes a better-held molecule of the layer in about 10^-11 s (C₂H₅O* + H* → EtOH, +0.9 eV), but that uses up the acidic H, and so only thins it. What that leaves can differ from the calculated gap.", "without the inhibitor": "By r²SCAN+rVV10, on Mo(110) the precursor binds by 3.4 eV and stays, and is assumed to be taken up at every collision, which is an upper limit, as any barrier on its way in is left out. On Al₂O₃ the precursor is taken up by reacting (MoF₆ → MoF₅* + F*, with one of the face's O pulled off it and onto the Mo in the product's settled form, so that the unit has no bond to the face), at very roughly 10^4 s⁻¹. On Al₂O₃ the top is approximate, so the rate is rough. On Al₂O₃ part of that reaction's way has no calculated top, so the rate may be too high. Its calculated uptake is within tenfold on the two by r²SCAN+rVV10 and optB88-vdW, but at least tenfold faster on Mo(110) by rev-vdW-DF2. It's over 1 s⁻¹ on both by all 3 methods."}}}